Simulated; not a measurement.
{"formula": "Sc2FeAu", "space_group": "P4/mmm", "property": "plasma frequency and Fermi velocity", "method": {"name": "r²SCAN", "program": "The DFT code and BoltzTraP2 26.3.1", "known_error": "In our tests on 28 metals, its plasma frequencies missed the measured ones by 13% in the median and were mostly too high, most of all in the magnets Fe and FeSn, at 1.7 and 2.6 times the measured."}, "notes": ["BoltzTraP2 interpolated the bands from 256 irreducible k-points. The sums over the Fermi surface are at 300 K, without spin–orbit coupling. The plasma frequency is Drude's, unscreened. All electrons are taken to have one mean free path λ, which isn't calculated. Correlations that make electrons heavier are left out.", "These are the figures of the magnetic order that is given, and can change much with that order.", "The remaining notes are on the crystal's structure and ground state.", "r²SCAN puts the magnetic metals Cr, Fe and Co too low in energy beside many of their compounds, so one that has been made can seem unstable, most of all where that element is among its competing phases.", "r²SCAN can give a metal moments that are too large, or that the real one lacks, and can choose the wrong order."], "values": {"plasma_frequency_eV": 5.52, "rms_fermi_velocity_1e5_m_per_s": 4.79, "resistivity_times_mean_free_path_1e-16_ohm_m2": 9.18, "lowest_plasma_frequency_eV": 4.87, "highest_plasma_frequency_eV": 5.82, "resistivity_times_mean_free_path_along_best_axis_1e-16_ohm_m2": 7.79, "resistivity_times_mean_free_path_along_worst_axis_1e-16_ohm_m2": 14.3, "spin_polarisation_of_current_percent": 41}, "structure": {"cell": {"a": 3.284, "c": 6.607}, "sites": [["Sc", "2g", 0, 0, 0.2329], ["Fe", "1c", 0.5, 0.5, 0], ["Au", "1d", 0.5, 0.5, 0.5]], "relaxed_in": "r²SCAN", "starting_structure": "a calculated one from the Alexandria database"}, "ground_state": {"method": "r²SCAN", "program": "dft", "energy_above_hull_meV_per_atom": 126, "magnetic_order": "ferromagnetic"}, "notes_on_the_results": {"notes": ["The plasma frequency is 5.82 eV in the ab plane and 4.87 along c, with a root mean square of 5.52.", "The resistivity times λ is 7.79 × 10⁻¹⁶ Ω m² in the ab plane and 14.3 along c, with a harmonic mean of 9.18.", "The mean plasma frequency is 4.64 eV for the majority spin and 2.99 eV for the minority spin, which add in squares. In these sums the two spins have 0.30 and 0.61 states per eV and atom, with root-mean-square velocities of 6.98 and 3.17 × 10⁵ m/s. With one relaxation time, the current's spin polarisation is 41%, in favour of the majority spin."]}, "run_times": {"this_property": ["r²SCAN single point with band energies, 3 runs (4 atoms, 3,136 k-points, spin-polarised): from 12 s (bands at 108 k-points) to 20 s (bands at 256 k-points) on 16 vCPUs, summing to 50 s.", "BoltzTraP2, band interpolation and Boltzmann transport, 2 runs (4 atoms, 9 bands): 21 s (256 irreducible k-points) and 22 s (108 irreducible k-points) on 4 vCPUs (Intel Xeon).", "Together these used 16 vCPU-minutes."]}}